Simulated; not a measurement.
{"formula": "Zr5PtZn4", "space_group": "P4/mmm", "property": "electric field gradients and quadrupole couplings", "method": {"name": "r²SCAN", "program": "dft", "known_error": "These runs use's own PAW data, which differ from the ground state's."}, "notes": ["The gradients are for atoms at rest. Vzz is the tensor's principal value of largest size. A coupling is the size of eQVzz/h, for the isotope's tabulated quadrupole moment Q (Stone, IAEA, INDC(NDS)-0833, 2021). A site's number counts its element's sites in the structure's order.", "Spin–orbit coupling is left out, which can move the gradients at and beside Pt. In our tests it moved some heavy elements' by next to nothing, and Bi's in Bi₂Se₃ by over half.", "We haven't compared a gradient at Pt with measurement, so the known error doesn't cover it."], "structure": {"cell": {"a": 3.351, "c": 16.397}, "sites": [["Zr", "1a", 0, 0, 0], ["Zr", "2g", 0, 0, 0.2003], ["Zr", "2g", 0, 0, 0.4008], ["Pt", "1d", 0.5, 0.5, 0.5], ["Zn", "2h", 0.5, 0.5, 0.0999], ["Zn", "2h", 0.5, 0.5, 0.2988]], "relaxed_in": "r²SCAN", "starting_structure": "a calculated one from the Alexandria database"}, "values": {"sites": {"Zr1": {"Vzz_1e21_V_per_m2": -0.64, "asymmetry": 0.0, "isotope": "91Zr", "quadrupole_coupling_size_MHz": 2.72, "highest_NQR_line_MHz": 0.815}, "Zr2": {"Vzz_1e21_V_per_m2": -0.45, "asymmetry": 0.0, "isotope": "91Zr", "quadrupole_coupling_size_MHz": 1.91, "highest_NQR_line_MHz": 0.572}, "Zr3": {"Vzz_1e21_V_per_m2": 0.34, "asymmetry": 0.0, "isotope": "91Zr", "quadrupole_coupling_size_MHz": 1.45, "highest_NQR_line_MHz": 0.435}, "Pt": {"Vzz_1e21_V_per_m2": -18.1, "asymmetry": 0.0, "Vzz_axis": "along c"}, "Zn1": {"Vzz_1e21_V_per_m2": 0.22, "asymmetry": 0.0, "isotope": "67Zn", "quadrupole_coupling_size_MHz": 0.66, "highest_NQR_line_MHz": 0.198}, "Zn2": {"Vzz_1e21_V_per_m2": 1.12, "asymmetry": 0.0, "isotope": "67Zn", "quadrupole_coupling_size_MHz": 3.31, "highest_NQR_line_MHz": 0.993}}}, "ground_state": {"method": "r²SCAN", "program": "dft", "energy_above_hull_meV_per_atom": 49, "magnetic_order": "none"}, "notes_on_the_results": {"notes": ["By Löwdin's projections in the DFT code, Pt's d orbitals hold 8.93 electrons, and dxy + dx²−y² − (dxz + dyz)/2 − dz² is +0.01, with z along the axis of Vzz. These counts move charge from anions to cations, so they compare only between sites with like neighbours, and to about 0.03 electron. A positive imbalance makes Vzz more positive, but uneven p orbitals, which aren't counted, often outweigh it.", "The gradient at Pt is what is left of large parts that cancel.", "At Zr1, Zr2, Zr3, Zn1 and Zn2, a coarser mesh of k-points may change the gradient by up to a quarter, or by 0.04 × 10²¹ V/m² where it is small."]}, "run_times": {"this_property": ["r²SCAN single point with electric field gradients (10 atoms, 2,166 k-points): 1.8 min on 4 vCPUs (Intel Xeon).", "r²SCAN single point with electric field gradients on a coarser k-mesh as a check (10 atoms, 1,024 k-points): 88 s on 4 vCPUs (Intel Xeon).", "r²SCAN single point (10 atoms, 484 k-points): 24 s on 4 vCPUs (AMD EPYC).", "Together these used 15 vCPU-minutes."]}}